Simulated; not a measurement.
{"material": "amorphous Si₀.₆Al₀.₄O₁.₁N₀.₄₇ on GaN", "family": "amorphous insulators on GaN and silicon carbide", "design": {"channel": "GaN", "host": "Si", "guest": "Al", "share": 0.4, "nitrogen": 0.3}, "what": "one periodic stack of amorphous Si₀.₆Al₀.₄O₁.₁N₀.₄₇ and GaN(0001), with two interfaces", "formula": "Al20Ga120H18N146O60Si30", "method": "Quenched from the melt with the learned potential PET-MAD, and partly relaxed in r²SCAN with the channel's inner planes held. The barriers use this stack's line-up, HSE06 edges for the channel, and dielectric-dependent PBE0 edges for the vibrating glass. The channel is two mirrored halves, whose backs are capped with hydrogen and face each other across a gap.", "check_against_measurements": {"summary": "Barriers for holes were compared with 18 photoemission values from three groups, mostly of simple oxides on GaN. A change of insulator within one group's values was 0.63 eV off, against 1.03 eV for predicting no change, but among the metal oxides alone it was hardly better than predicting no change. Barriers for electrons failed the same check (1.6 eV off, no better than no change), and oxynitrides, the interface's own dipole and the other properties are unchecked.", "properties": {"barrier for holes": {"bar": "missed, with an error in a change of 0.63 eV, where 0.5 was allowed and predicting no change gives 1.03", "least_change_taken_as_resolved": "0.65 eV"}}, "failed": {"barrier for electrons": "an error in a change of 1.63 eV, against a bar of 0.50 and 1.60 for predicting no change"}}, "known_limit": "Against 12 measured cases on GaN and SiC, ten of this method's conduction edges were within about 0.8 eV, as often high as low. MgO's was about 3 eV too low, and that of an oxide of Al and Ti 1.5 eV too high. So a change in the barrier for electrons between insulators was no better than predicting none.", "caveats": ["By our own rule, a cell is partly crystallised if its cations' strongest Bragg peak is over half a perfect crystal's. Glassy ones have 0.15 to 0.4 of it, and some lie between.", "The hybrid's gaps of these glasses can miss those of real films by about 2 eV either way. Silica's is 9.9 eV against a measured 8.9 (Afanas'ev and Stesmans, 2000), and MgO's barriers on GaN are 2.3 eV for holes and 0.1 for electrons, against a measured 1.2 and 2.8 (Supardan and colleagues, 2019)."], "against_photoemission": "This very pair wasn't compared. In the check's SiO₂ on GaN, the barrier for holes is within 0.1 eV of the median of 2 series of measurements (whose values span 1.2 eV). Nitrogen moves the valence edge, and this design may miss by another amount.", "quench_ps": 13.8, "partly_crystallised": false, "strongest_bragg_peak_of_the_cations": 0.214, "barriers_ev": {"electrons": 2.684, "holes": 0.442}, "r2scan_gap_at_one_k_point_ev": 0.151, "largest_force_left_ev_angstrom": 0.024, "structure_from_learned_potential": {"lattice_angstrom": [[9.567, 5.524, 0.0], [-9.567, 5.524, 0.0], [0.0, 0.0, 46.476]], "sites_fractional": [["Ga", 0.0, 0.4979, 0.6041], ["Ga", 0.1619, 0.8348, 0.6069], ["Ga", 0.0071, 0.0047, 0.6042], ["Ga", 0.1687, 0.3382, 0.5973], ["Ga", 0.3289, 0.6769, 0.6053], ["Ga", 0.3417, 0.188, 0.6031], ["Ga", 0.4917, 0.492, 0.6099], ["Ga", 0.6597, 0.8275, 0.6007], ["Ga", 0.4991, 0.0207, 0.6016], ["Ga", 0.6533, 0.3178, 0.6011], ["Ga", 0.8262, 0.6655, 0.6033], ["Ga", 0.8292, 0.1682, 0.6032], ["N", 0.1614, 0.6704, 0.5905], ["N", 0.3221, 0.0036, 0.5909], ["N", 0.1671, 0.1717, 0.5884], ["N", 0.335, 0.5086, 0.5919], ["N", 0.4998, 0.844, 0.591], ["N", 0.5072, 0.3459, 0.5868], ["N", 0.6622, 0.664, 0.5895], ["N", 0.8335, 0.999, 0.5929], ["N", 0.6721, 0.1659, 0.5853], ["N", 0.8289, 0.4958, 0.5929], ["N", 0.9959, 0.8316, 0.5912], ["N", 0.9983, 0.3317, 0.5894], ["Ga", 0.1663, 0.6678, 0.5484], ["Ga", 0.3308, 0.0, 0.5483], ["Ga", 0.1673, 0.1664, 0.5467], ["Ga", 0.337, 0.503, 0.5484], ["Ga", 0.4997, 0.835, 0.548], ["Ga", 0.5009, 0.3355, 0.5467], ["Ga", 0.6655, 0.6646, 0.5478], ["Ga", 0.8339, 0.0003, 0.5483], ["Ga", 0.6671, 0.1666, 0.5454], ["Ga", 0.8322, 0.4989, 0.5486], ["Ga", 0.0001, 0.8328, 0.5484], ["Ga", 0.9987, 0.333, 0.547], ["N", 0.0, 0.5, 0.534], ["N", 0.1667, 0.8333, 0.534], ["N", 0.0, 0.0, 0.534], ["N", 0.1667, 0.3333, 0.534], ["N", 0.3333, 0.6667, 0.534], ["N", 0.3333, 0.1667, 0.534], ["N", 0.5, 0.5, 0.534], ["N", 0.6667, 0.8333, 0.534], ["N", 0.5, 0.0, 0.534], ["N", 0.6667, 0.3333, 0.534], ["N", 0.8333, 0.6667, 0.534], ["N", 0.8333, 0.1667, 0.534], ["Ga", 0.0, 0.5, 0.4919], ["Ga", 0.1667, 0.8333, 0.4919], ["Ga", 0.0, 0.0, 0.4919], ["Ga", 0.1667, 0.3333, 0.4919], ["Ga", 0.3333, 0.6667, 0.4919], ["Ga", 0.3333, 0.1667, 0.4919], ["Ga", 0.5, 0.5, 0.4919], ["Ga", 0.6667, 0.8333, 0.4919], ["Ga", 0.5, 0.0, 0.4919], ["Ga", 0.6667, 0.3333, 0.4919], ["Ga", 0.8333, 0.6667, 0.4919], ["Ga", 0.8333, 0.1667, 0.4919], ["N", 0.1667, 0.6667, 0.4782], ["N", 0.3333, 1.0, 0.4782], ["N", 0.1667, 0.1667, 0.4782], ["N", 0.3333, 0.5, 0.4782], ["N", 0.5, 0.8333, 0.4782], ["N", 0.5, 0.3333, 0.4782], ["N", 0.6667, 0.6667, 0.4782], ["N", 0.8333, 1.0, 0.4782], ["N", 0.6667, 0.1667, 0.4782], ["N", 0.8333, 0.5, 0.4782], ["N", 0.0, 0.8333, 0.4782], ["N", 1.0, 0.3333, 0.4782], ["Ga", 0.1667, 0.6667, 0.4361], ["Ga", 0.3333, 1.0, 0.4361], ["Ga", 0.1667, 0.1667, 0.4361], ["Ga", 0.3333, 0.5, 0.4361], ["Ga", 0.5, 0.8333, 0.4361], ["Ga", 0.5, 0.3333, 0.4361], ["Ga", 0.6667, 0.6667, 0.4361], ["Ga", 0.8333, 1.0, 0.4361], ["Ga", 0.6667, 0.1667, 0.4361], ["Ga", 0.8333, 0.5, 0.4361], ["Ga", 0.0, 0.8333, 0.4361], ["Ga", 1.0, 0.3333, 0.4361], ["N", 0.0, 0.5, 0.4223], ["N", 0.1667, 0.8333, 0.4223], ["N", 0.0, 0.0, 0.4223], ["N", 0.1667, 0.3333, 0.4223], ["N", 0.3333, 0.6667, 0.4223], ["N", 0.3333, 0.1667, 0.4223], ["N", 0.5, 0.5, 0.4223], ["N", 0.6667, 0.8333, 0.4223], ["N", 0.5, 0.0, 0.4223], ["N", 0.6667, 0.3333, 0.4223], ["N", 0.8333, 0.6667, 0.4223], ["N", 0.8333, 0.1667, 0.4223], ["Ga", 0.0, 0.5, 0.3802], ["Ga", 0.1667, 0.8333, 0.3802], ["Ga", 0.0, 0.0, 0.3802], ["Ga", 0.1667, 0.3333, 0.3802], ["Ga", 0.3333, 0.6667, 0.3802], ["Ga", 0.3333, 0.1667, 0.3802], ["Ga", 0.5, 0.5, 0.3802], ["Ga", 0.6667, 0.8333, 0.3802], ["Ga", 0.5, 0.0, 0.3802], ["Ga", 0.6667, 0.3333, 0.3802], ["Ga", 0.8333, 0.6667, 0.3802], ["Ga", 0.8333, 0.1667, 0.3802], ["N", 0.1667, 0.6667, 0.3664], ["N", 0.3333, 1.0, 0.3664], ["N", 0.1667, 0.1667, 0.3664], ["N", 0.3333, 0.5, 0.3664], ["N", 0.5, 0.8333, 0.3664], ["N", 0.5, 0.3333, 0.3664], ["N", 0.6667, 0.6667, 0.3664], ["N", 0.8333, 1.0, 0.3664], ["N", 0.6667, 0.1667, 0.3664], ["N", 0.8333, 0.5, 0.3664], ["N", 0.0, 0.8333, 0.3664], ["N", 1.0, 0.3333, 0.3664], ["H", 0.3333, 1.0, 0.3445], ["H", 0.1667, 0.1667, 0.3445], ["H", 0.3333, 0.5, 0.3445], ["H", 0.5, 0.8333, 0.3445], ["H", 0.6667, 0.6667, 0.3445], ["H", 0.6667, 0.1667, 0.3445], ["H", 0.8333, 0.5, 0.3445], ["H", 0.0, 0.8333, 0.3445], ["H", 1.0, 0.3333, 0.3445], ["Ga", 0.0034, 0.5138, 0.0002], ["Ga", 0.1798, 0.8372, 0.9999], ["Ga", 0.9965, 0.0008, 0.0018], ["Ga", 0.1687, 0.337, 0.0028], ["Ga", 0.3365, 0.6642, 0.001], ["Ga", 0.3181, 0.1574, 0.993], ["Ga", 0.5004, 0.5005, 0.0], ["Ga", 0.6617, 0.8316, 0.0017], ["Ga", 0.5034, 0.0029, 0.9987], ["Ga", 0.6736, 0.3404, 0.0004], ["Ga", 0.8348, 0.6739, 0.0003], ["Ga", 0.8373, 0.1719, 0.9998], ["N", 0.172, 0.6682, 0.0145], ["N", 0.3388, 0.0082, 0.0128], ["N", 0.1646, 0.164, 0.0141], ["N", 0.3396, 0.503, 0.0159], ["N", 0.4988, 0.8336, 0.0149], ["N", 0.4959, 0.327, 0.0101], ["N", 0.6679, 0.6677, 0.0144], ["N", 0.8298, 0.0013, 0.0142], ["N", 0.6707, 0.1724, 0.0123], ["N", 0.8343, 0.507, 0.0145], ["N", 0.0065, 0.8357, 0.0123], ["N", 0.997, 0.3414, 0.0137], ["Ga", 0.1676, 0.6667, 0.0562], ["Ga", 0.3347, 0.0025, 0.0548], ["Ga", 0.1679, 0.1661, 0.0557], ["Ga", 0.3346, 0.501, 0.0568], ["Ga", 0.4994, 0.8332, 0.0562], ["Ga", 0.4978, 0.3309, 0.0543], ["Ga", 0.6665, 0.6663, 0.0562], ["Ga", 0.8328, 0.0004, 0.0562], ["Ga", 0.667, 0.167, 0.0553], ["Ga", 0.8336, 0.5008, 0.0563], ["Ga", 0.0013, 0.8334, 0.0555], ["Ga", 0.9993, 0.3345, 0.0558], ["N", 0.0, 0.5, 0.0697], ["N", 0.1667, 0.8333, 0.0697], ["N", 0.0, 0.0, 0.0697], ["N", 0.1667, 0.3333, 0.0697], ["N", 0.3333, 0.6667, 0.0697], ["N", 0.3333, 0.1667, 0.0697], ["N", 0.5, 0.5, 0.0697], ["N", 0.6667, 0.8333, 0.0697], ["N", 0.5, 0.0, 0.0697], ["N", 0.6667, 0.3333, 0.0697], ["N", 0.8333, 0.6667, 0.0697], ["N", 0.8333, 0.1667, 0.0697], ["Ga", 0.0, 0.5, 0.1118], ["Ga", 0.1667, 0.8333, 0.1118], ["Ga", 0.0, 0.0, 0.1118], ["Ga", 0.1667, 0.3333, 0.1118], ["Ga", 0.3333, 0.6667, 0.1118], ["Ga", 0.3333, 0.1667, 0.1118], ["Ga", 0.5, 0.5, 0.1118], ["Ga", 0.6667, 0.8333, 0.1118], ["Ga", 0.5, 0.0, 0.1118], ["Ga", 0.6667, 0.3333, 0.1118], ["Ga", 0.8333, 0.6667, 0.1118], ["Ga", 0.8333, 0.1667, 0.1118], ["N", 0.1667, 0.6667, 0.1255], ["N", 0.3333, 1.0, 0.1255], ["N", 0.1667, 0.1667, 0.1255], ["N", 0.3333, 0.5, 0.1255], ["N", 0.5, 0.8333, 0.1255], ["N", 0.5, 0.3333, 0.1255], ["N", 0.6667, 0.6667, 0.1255], ["N", 0.8333, 1.0, 0.1255], ["N", 0.6667, 0.1667, 0.1255], ["N", 0.8333, 0.5, 0.1255], ["N", 0.0, 0.8333, 0.1255], ["N", 1.0, 0.3333, 0.1255], ["Ga", 0.1667, 0.6667, 0.1676], ["Ga", 0.3333, 1.0, 0.1676], ["Ga", 0.1667, 0.1667, 0.1676], ["Ga", 0.3333, 0.5, 0.1676], ["Ga", 0.5, 0.8333, 0.1676], ["Ga", 0.5, 0.3333, 0.1676], ["Ga", 0.6667, 0.6667, 0.1676], ["Ga", 0.8333, 1.0, 0.1676], ["Ga", 0.6667, 0.1667, 0.1676], ["Ga", 0.8333, 0.5, 0.1676], ["Ga", 0.0, 0.8333, 0.1676], ["Ga", 1.0, 0.3333, 0.1676], ["N", 0.0, 0.5, 0.1814], ["N", 0.1667, 0.8333, 0.1814], ["N", 0.0, 0.0, 0.1814], ["N", 0.1667, 0.3333, 0.1814], ["N", 0.3333, 0.6667, 0.1814], ["N", 0.3333, 0.1667, 0.1814], ["N", 0.5, 0.5, 0.1814], ["N", 0.6667, 0.8333, 0.1814], ["N", 0.5, 0.0, 0.1814], ["N", 0.6667, 0.3333, 0.1814], ["N", 0.8333, 0.6667, 0.1814], ["N", 0.8333, 0.1667, 0.1814], ["Ga", 0.0, 0.5, 0.2235], ["Ga", 0.1667, 0.8333, 0.2235], ["Ga", 0.0, 0.0, 0.2235], ["Ga", 0.1667, 0.3333, 0.2235], ["Ga", 0.3333, 0.6667, 0.2235], ["Ga", 0.3333, 0.1667, 0.2235], ["Ga", 0.5, 0.5, 0.2235], ["Ga", 0.6667, 0.8333, 0.2235], ["Ga", 0.5, 0.0, 0.2235], ["Ga", 0.6667, 0.3333, 0.2235], ["Ga", 0.8333, 0.6667, 0.2235], ["Ga", 0.8333, 0.1667, 0.2235], ["N", 0.1667, 0.6667, 0.2373], ["N", 0.3333, 1.0, 0.2373], ["N", 0.1667, 0.1667, 0.2373], ["N", 0.3333, 0.5, 0.2373], ["N", 0.5, 0.8333, 0.2373], ["N", 0.5, 0.3333, 0.2373], ["N", 0.6667, 0.6667, 0.2373], ["N", 0.8333, 1.0, 0.2373], ["N", 0.6667, 0.1667, 0.2373], ["N", 0.8333, 0.5, 0.2373], ["N", 0.0, 0.8333, 0.2373], ["N", 1.0, 0.3333, 0.2373], ["H", 0.3333, 1.0, 0.2592], ["H", 0.1667, 0.1667, 0.2592], ["H", 0.3333, 0.5, 0.2592], ["H", 0.5, 0.8333, 0.2592], ["H", 0.6667, 0.6667, 0.2592], ["H", 0.6667, 0.1667, 0.2592], ["H", 0.8333, 0.5, 0.2592], ["H", 0.0, 0.8333, 0.2592], ["H", 1.0, 0.3333, 0.2592], ["Si", 0.5155, 0.7077, 0.835], ["N", 0.1808, 0.3549, 0.9646], ["O", 0.8308, 0.2549, 0.7458], ["Si", 0.0866, 0.028, 0.9378], ["O", 0.7964, 0.197, 0.6409], ["N", 0.8937, 0.0332, 0.7279], ["O", 0.3544, 0.8653, 0.8597], ["Al", 0.8545, 0.887, 0.7024], ["N", 0.61, 0.8427, 0.8584], ["Si", 0.3527, 0.1376, 0.9224], ["O", 0.2407, 0.7479, 0.914], ["Si", 0.8506, 0.5586, 0.9439], ["Al", 0.6503, 0.6708, 0.9421], ["O", 0.4876, 0.8683, 0.9083], ["O", 0.3685, 0.1903, 0.7752], ["N", 0.5388, 0.1756, 0.6311], ["Al", 0.5187, 0.9371, 0.8448], ["N", 0.8137, 0.6065, 0.8624], ["O", 0.7372, 0.6837, 0.7591], ["Si", 0.9819, 0.6429, 0.8728], ["N", 0.1491, 0.8328, 0.6509], ["Si", 0.6459, 0.7263, 0.7804], ["Si", 0.2158, 0.4525, 0.7001], ["O", 0.5021, 0.1596, 0.7336], ["O", 0.8189, 0.6809, 0.6458], ["O", 0.7526, 0.3117, 0.8322], ["Si", 0.5869, 0.9472, 0.7867], ["N", 0.5544, 0.6198, 0.6449], ["Al", 0.7464, 0.393, 0.6941], ["Si", 0.381, 0.7248, 0.777], ["N", 0.7168, 0.9139, 0.7773], ["O", 0.6261, 0.0006, 0.7123], ["O", 0.8473, 0.2969, 0.8877], ["N", 0.2503, 0.1054, 0.9529], ["O", 0.0883, 0.3004, 0.7059], ["O", 0.6224, 0.0897, 0.8626], ["Al", 0.5729, 0.3999, 0.9437], ["Si", 0.0865, 0.5479, 0.7955], ["Al", 0.1711, 0.477, 0.8499], ["Si", 0.6182, 0.8509, 0.8946], ["Al", 0.3843, 0.8253, 0.9464], ["O", 0.9578, 0.9855, 0.9615], ["O", 0.6524, 0.3146, 0.7783], ["N", 0.3153, 0.2099, 0.8921], ["O", 0.2341, 0.8294, 0.9626], ["Al", 0.7956, 0.6986, 0.8321], ["N", 0.5162, 0.4327, 0.743], ["Al", 0.4531, 0.2737, 0.8641], ["Si", 0.615, 0.2367, 0.8122], ["O", 0.3378, 0.8833, 0.7014], ["Al", 0.331, 0.4913, 0.9484], ["N", 0.34, 0.7058, 0.6447], ["N", 0.6381, 0.6806, 0.8157], ["O", 0.9456, 0.7981, 0.8139], ["N", 0.0683, 0.1523, 0.918], ["O", 0.0443, 0.4102, 0.9247], ["Si", 0.6713, 0.606, 0.6673], ["Si", 0.0013, 0.4747, 0.675], ["Al", 0.9676, 0.7307, 0.6683], ["O", 0.9934, 0.6017, 0.9634], ["N", 0.506, 0.5089, 0.9586], ["O", 0.4625, 0.8913, 0.7605], ["O", 0.3046, 0.1091, 0.6742], ["Si", 0.9775, 0.446, 0.8987], ["N", 0.7626, 0.4593, 0.7309], ["Si", 0.4241, 0.6344, 0.6618], ["N", 0.624, 0.3214, 0.8802], ["Si", 0.3061, 0.1337, 0.8084], ["N", 0.3692, 0.5887, 0.8517], ["O", 0.0942, 0.674, 0.8143], ["O", 0.9399, 0.4859, 0.7766], ["Si", 0.8738, 0.0345, 0.763], ["O", 0.6786, 0.8248, 0.9612], ["Al", 0.2854, 0.7969, 0.6694], ["O", 0.1502, 0.3264, 0.8691], ["O", 0.2598, 0.3637, 0.7689], ["Si", 0.1978, 0.2675, 0.8958], ["Si", 0.8097, 0.3821, 0.7572], ["Al", 0.4327, 0.5492, 0.8843], ["O", 0.9159, 0.5604, 0.6798], ["O", 0.8604, 0.1601, 0.9594], ["O", 0.5687, 0.9754, 0.658], ["O", 0.7659, 0.9241, 0.6757], ["O", 0.501, 0.7451, 0.6885], ["O", 0.9827, 0.1471, 0.7835], ["Si", 0.1532, 0.9904, 0.6643], ["Si", 0.4989, 0.2724, 0.7548], ["O", 0.681, 0.5328, 0.9172], ["Si", 0.3508, 0.874, 0.8933], ["O", 0.7613, 0.9534, 0.9104], ["O", 0.5701, 0.6887, 0.9074], ["O", 0.3593, 0.6618, 0.9598], ["O", 0.2205, 0.2111, 0.8177], ["Al", 0.0317, 0.2668, 0.9424], ["N", 0.4683, 0.2187, 0.827], ["N", 0.4755, 0.646, 0.7679], ["O", 0.3309, 0.5198, 0.7243], ["O", 0.081, 0.7979, 0.86], ["O", 0.0141, 0.8918, 0.6877], ["O", 0.3144, 0.4401, 0.9109], ["O", 0.8098, 0.6746, 0.9579], ["N", 0.1153, 0.4309, 0.8122], ["O", 0.309, 0.4737, 0.6715], ["O", 0.1461, 0.5553, 0.6933], ["Al", 0.803, 0.9889, 0.9464], ["O", 0.3589, 0.0087, 0.9072], ["O", 0.5284, 0.4743, 0.8697], ["O", 0.882, 0.3335, 0.6916], ["N", 0.9436, 0.5853, 0.9112], ["O", 0.6188, 0.2223, 0.6815], ["O", 0.0582, 0.8778, 0.9251], ["O", 0.3867, 0.3136, 0.6348], ["O", 0.0305, 0.474, 0.6418], ["Al", 0.4665, 0.2509, 0.6602], ["Si", 0.3896, 0.4795, 0.7525], ["Si", 0.6883, 0.5654, 0.7329], ["Al", 0.106, 0.7511, 0.935], ["Al", 0.913, 0.2143, 0.7171], ["Si", 0.6766, 0.4902, 0.8822], ["O", 0.7283, 0.4116, 0.9592], ["N", 0.2326, 0.9633, 0.811], ["Al", 0.47, 0.9911, 0.7248], ["Si", 0.6184, 0.9095, 0.6847], ["O", 0.6078, 0.0849, 0.8025], ["O", 0.0789, 0.0378, 0.6407], ["Si", 0.7165, 0.2537, 0.8667], ["O", 0.6235, 0.437, 0.6718], ["O", 0.5032, 0.2313, 0.9362], ["N", 0.7338, 0.676, 0.7015], ["O", 0.2182, 0.6386, 0.7715], ["Al", 0.1438, 0.2899, 0.7978], ["N", 0.4731, 0.8098, 0.8093], ["Si", 0.1004, 0.8219, 0.8238], ["O", 0.5233, 0.9717, 0.9617], ["N", 0.0563, 0.5384, 0.8687], ["Si", 0.6427, 0.1452, 0.6538]]}, "structure_after_r2scan": {"lattice_angstrom": [[9.567, 5.524, 0.0], [-9.567, 5.524, 0.0], [0.0, 0.0, 46.476]], "sites_fractional": [["Ga", 0.9985, 0.4939, 0.6044], ["Ga", 0.1592, 0.8287, 0.6077], ["Ga", 0.0066, 0.0004, 0.6046], ["Ga", 0.1673, 0.3346, 0.5983], ["Ga", 0.3278, 0.6724, 0.6058], ["Ga", 0.3389, 0.1824, 0.6037], ["Ga", 0.4898, 0.4865, 0.6103], ["Ga", 0.659, 0.8253, 0.601], ["Ga", 0.4981, 0.0164, 0.6022], ["Ga", 0.6522, 0.3131, 0.6016], ["Ga", 0.8244, 0.6618, 0.6037], ["Ga", 0.8287, 0.1652, 0.6035], ["N", 0.1602, 0.6662, 0.5907], ["N", 0.3205, 0.9993, 0.5914], ["N", 0.1658, 0.1684, 0.5887], ["N", 0.3344, 0.5043, 0.592], ["N", 0.4986, 0.8405, 0.591], ["N", 0.5057, 0.3411, 0.5872], ["N", 0.6615, 0.6616, 0.5897], ["N", 0.8337, 0.9963, 0.5929], ["N", 0.6711, 0.1621, 0.5854], ["N", 0.8276, 0.4922, 0.5929], ["N", 0.9948, 0.8275, 0.5913], ["N", 0.9976, 0.3288, 0.5894], ["Ga", 0.1661, 0.6675, 0.5486], ["Ga", 0.3304, 0.9995, 0.5486], ["Ga", 0.1671, 0.1663, 0.547], ["Ga", 0.3365, 0.5023, 0.5486], ["Ga", 0.4996, 0.8348, 0.5482], ["Ga", 0.501, 0.3354, 0.547], ["Ga", 0.6656, 0.6644, 0.548], ["Ga", 0.8338, 0.0, 0.5486], ["Ga", 0.6671, 0.1663, 0.5456], ["Ga", 0.832, 0.4985, 0.5489], ["Ga", 1.0, 0.8321, 0.5487], ["Ga", 0.9988, 0.3327, 0.5472], ["N", 0.0, 0.5, 0.534], ["N", 0.1667, 0.8333, 0.534], ["N", 0.0, 0.0, 0.534], ["N", 0.1667, 0.3333, 0.534], ["N", 0.3333, 0.6667, 0.534], ["N", 0.3333, 0.1667, 0.534], ["N", 0.5, 0.5, 0.534], ["N", 0.6667, 0.8333, 0.534], ["N", 0.5, 0.0, 0.534], ["N", 0.6667, 0.3333, 0.534], ["N", 0.8333, 0.6667, 0.534], ["N", 0.8333, 0.1667, 0.534], ["Ga", 0.0, 0.5, 0.4919], ["Ga", 0.1667, 0.8333, 0.4919], ["Ga", 0.0, 0.0, 0.4919], ["Ga", 0.1667, 0.3333, 0.4919], ["Ga", 0.3333, 0.6667, 0.4919], ["Ga", 0.3333, 0.1667, 0.4919], ["Ga", 0.5, 0.5, 0.4919], ["Ga", 0.6667, 0.8333, 0.4919], ["Ga", 0.5, 0.0, 0.4919], ["Ga", 0.6667, 0.3333, 0.4919], ["Ga", 0.8333, 0.6667, 0.4919], ["Ga", 0.8333, 0.1667, 0.4919], ["N", 0.1667, 0.6667, 0.4782], ["N", 0.3333, 1.0, 0.4782], ["N", 0.1667, 0.1667, 0.4782], ["N", 0.3333, 0.5, 0.4782], ["N", 0.5, 0.8333, 0.4782], ["N", 0.5, 0.3333, 0.4782], ["N", 0.6667, 0.6667, 0.4782], ["N", 0.8333, 1.0, 0.4782], ["N", 0.6667, 0.1667, 0.4782], ["N", 0.8333, 0.5, 0.4782], ["N", 0.0, 0.8333, 0.4782], ["N", 1.0, 0.3333, 0.4782], ["Ga", 0.1667, 0.6667, 0.4361], ["Ga", 0.3333, 1.0, 0.4361], ["Ga", 0.1667, 0.1667, 0.4361], ["Ga", 0.3333, 0.5, 0.4361], ["Ga", 0.5, 0.8333, 0.4361], ["Ga", 0.5, 0.3333, 0.4361], ["Ga", 0.6667, 0.6667, 0.4361], ["Ga", 0.8333, 1.0, 0.4361], ["Ga", 0.6667, 0.1667, 0.4361], ["Ga", 0.8333, 0.5, 0.4361], ["Ga", 0.0, 0.8333, 0.4361], ["Ga", 1.0, 0.3333, 0.4361], ["N", 0.0, 0.5, 0.4223], ["N", 0.1667, 0.8333, 0.4223], ["N", 0.0, 0.0, 0.4223], ["N", 0.1667, 0.3333, 0.4223], ["N", 0.3333, 0.6667, 0.4223], ["N", 0.3333, 0.1667, 0.4223], ["N", 0.5, 0.5, 0.4223], ["N", 0.6667, 0.8333, 0.4223], ["N", 0.5, 0.0, 0.4223], ["N", 0.6667, 0.3333, 0.4223], ["N", 0.8333, 0.6667, 0.4223], ["N", 0.8333, 0.1667, 0.4223], ["Ga", 0.0, 0.5, 0.3802], ["Ga", 0.1667, 0.8333, 0.3802], ["Ga", 0.0, 0.0, 0.3802], ["Ga", 0.1667, 0.3333, 0.3802], ["Ga", 0.3333, 0.6667, 0.3802], ["Ga", 0.3333, 0.1667, 0.3802], ["Ga", 0.5, 0.5, 0.3802], ["Ga", 0.6667, 0.8333, 0.3802], ["Ga", 0.5, 0.0, 0.3802], ["Ga", 0.6667, 0.3333, 0.3802], ["Ga", 0.8333, 0.6667, 0.3802], ["Ga", 0.8333, 0.1667, 0.3802], ["N", 0.1667, 0.6667, 0.3664], ["N", 0.3333, 1.0, 0.3664], ["N", 0.1667, 0.1667, 0.3664], ["N", 0.3333, 0.5, 0.3664], ["N", 0.5, 0.8333, 0.3664], ["N", 0.5, 0.3333, 0.3664], ["N", 0.6667, 0.6667, 0.3664], ["N", 0.8333, 1.0, 0.3664], ["N", 0.6667, 0.1667, 0.3664], ["N", 0.8333, 0.5, 0.3664], ["N", 0.0, 0.8333, 0.3664], ["N", 1.0, 0.3333, 0.3664], ["H", 0.3333, 1.0, 0.3445], ["H", 0.1667, 0.1667, 0.3445], ["H", 0.3333, 0.5, 0.3445], ["H", 0.5, 0.8333, 0.3445], ["H", 0.6667, 0.6667, 0.3445], ["H", 0.6667, 0.1667, 0.3445], ["H", 0.8333, 0.5, 0.3445], ["H", 0.0, 0.8333, 0.3445], ["H", 1.0, 0.3333, 0.3445], ["Ga", 0.0032, 0.5125, 1.0], ["Ga", 0.1794, 0.8351, 0.9995], ["Ga", 0.9967, 0.9993, 0.0016], ["Ga", 0.1686, 0.3357, 0.0028], ["Ga", 0.3366, 0.6631, 0.0009], ["Ga", 0.3171, 0.1548, 0.9931], ["Ga", 0.5006, 0.4991, 0.9999], ["Ga", 0.6621, 0.8304, 0.0014], ["Ga", 0.503, 0.0006, 0.9986], ["Ga", 0.6737, 0.3393, 0.0002], ["Ga", 0.8351, 0.6722, 0.0001], ["Ga", 0.8375, 0.1703, 0.9996], ["N", 0.1721, 0.6668, 0.0145], ["N", 0.3384, 0.006, 0.0128], ["N", 0.1644, 0.1624, 0.0142], ["N", 0.34, 0.5022, 0.0158], ["N", 0.4993, 0.832, 0.0149], ["N", 0.4961, 0.3256, 0.0103], ["N", 0.6684, 0.6667, 0.0143], ["N", 0.83, 0.9999, 0.0142], ["N", 0.6706, 0.171, 0.0122], ["N", 0.8343, 0.5058, 0.0146], ["N", 0.0065, 0.8342, 0.0123], ["N", 0.9968, 0.3401, 0.0137], ["Ga", 0.1676, 0.6665, 0.056], ["Ga", 0.3346, 0.0022, 0.0546], ["Ga", 0.1678, 0.1659, 0.0556], ["Ga", 0.3348, 0.5012, 0.0566], ["Ga", 0.4995, 0.8331, 0.0561], ["Ga", 0.4978, 0.3307, 0.0541], ["Ga", 0.6665, 0.6663, 0.056], ["Ga", 0.8327, 0.0001, 0.0561], ["Ga", 0.6669, 0.1669, 0.0551], ["Ga", 0.8336, 0.5007, 0.0562], ["Ga", 0.0014, 0.8332, 0.0553], ["Ga", 0.9991, 0.3345, 0.0557], ["N", 0.0, 0.5, 0.0697], ["N", 0.1667, 0.8333, 0.0697], ["N", 0.0, 0.0, 0.0697], ["N", 0.1667, 0.3333, 0.0697], ["N", 0.3333, 0.6667, 0.0697], ["N", 0.3333, 0.1667, 0.0697], ["N", 0.5, 0.5, 0.0697], ["N", 0.6667, 0.8333, 0.0697], ["N", 0.5, 0.0, 0.0697], ["N", 0.6667, 0.3333, 0.0697], ["N", 0.8333, 0.6667, 0.0697], ["N", 0.8333, 0.1667, 0.0697], ["Ga", 0.0, 0.5, 0.1118], ["Ga", 0.1667, 0.8333, 0.1118], ["Ga", 0.0, 0.0, 0.1118], ["Ga", 0.1667, 0.3333, 0.1118], ["Ga", 0.3333, 0.6667, 0.1118], ["Ga", 0.3333, 0.1667, 0.1118], ["Ga", 0.5, 0.5, 0.1118], ["Ga", 0.6667, 0.8333, 0.1118], ["Ga", 0.5, 0.0, 0.1118], ["Ga", 0.6667, 0.3333, 0.1118], ["Ga", 0.8333, 0.6667, 0.1118], ["Ga", 0.8333, 0.1667, 0.1118], ["N", 0.1667, 0.6667, 0.1255], ["N", 0.3333, 1.0, 0.1255], ["N", 0.1667, 0.1667, 0.1255], ["N", 0.3333, 0.5, 0.1255], ["N", 0.5, 0.8333, 0.1255], ["N", 0.5, 0.3333, 0.1255], ["N", 0.6667, 0.6667, 0.1255], ["N", 0.8333, 1.0, 0.1255], ["N", 0.6667, 0.1667, 0.1255], ["N", 0.8333, 0.5, 0.1255], ["N", 0.0, 0.8333, 0.1255], ["N", 1.0, 0.3333, 0.1255], ["Ga", 0.1667, 0.6667, 0.1676], ["Ga", 0.3333, 1.0, 0.1676], ["Ga", 0.1667, 0.1667, 0.1676], ["Ga", 0.3333, 0.5, 0.1676], ["Ga", 0.5, 0.8333, 0.1676], ["Ga", 0.5, 0.3333, 0.1676], ["Ga", 0.6667, 0.6667, 0.1676], ["Ga", 0.8333, 1.0, 0.1676], ["Ga", 0.6667, 0.1667, 0.1676], ["Ga", 0.8333, 0.5, 0.1676], ["Ga", 0.0, 0.8333, 0.1676], ["Ga", 1.0, 0.3333, 0.1676], ["N", 0.0, 0.5, 0.1814], ["N", 0.1667, 0.8333, 0.1814], ["N", 0.0, 0.0, 0.1814], ["N", 0.1667, 0.3333, 0.1814], ["N", 0.3333, 0.6667, 0.1814], ["N", 0.3333, 0.1667, 0.1814], ["N", 0.5, 0.5, 0.1814], ["N", 0.6667, 0.8333, 0.1814], ["N", 0.5, 0.0, 0.1814], ["N", 0.6667, 0.3333, 0.1814], ["N", 0.8333, 0.6667, 0.1814], ["N", 0.8333, 0.1667, 0.1814], ["Ga", 0.0, 0.5, 0.2235], ["Ga", 0.1667, 0.8333, 0.2235], ["Ga", 0.0, 0.0, 0.2235], ["Ga", 0.1667, 0.3333, 0.2235], ["Ga", 0.3333, 0.6667, 0.2235], ["Ga", 0.3333, 0.1667, 0.2235], ["Ga", 0.5, 0.5, 0.2235], ["Ga", 0.6667, 0.8333, 0.2235], ["Ga", 0.5, 0.0, 0.2235], ["Ga", 0.6667, 0.3333, 0.2235], ["Ga", 0.8333, 0.6667, 0.2235], ["Ga", 0.8333, 0.1667, 0.2235], ["N", 0.1667, 0.6667, 0.2373], ["N", 0.3333, 1.0, 0.2373], ["N", 0.1667, 0.1667, 0.2373], ["N", 0.3333, 0.5, 0.2373], ["N", 0.5, 0.8333, 0.2373], ["N", 0.5, 0.3333, 0.2373], ["N", 0.6667, 0.6667, 0.2373], ["N", 0.8333, 1.0, 0.2373], ["N", 0.6667, 0.1667, 0.2373], ["N", 0.8333, 0.5, 0.2373], ["N", 0.0, 0.8333, 0.2373], ["N", 1.0, 0.3333, 0.2373], ["H", 0.3333, 1.0, 0.2592], ["H", 0.1667, 0.1667, 0.2592], ["H", 0.3333, 0.5, 0.2592], ["H", 0.5, 0.8333, 0.2592], ["H", 0.6667, 0.6667, 0.2592], ["H", 0.6667, 0.1667, 0.2592], ["H", 0.8333, 0.5, 0.2592], ["H", 0.0, 0.8333, 0.2592], ["H", 1.0, 0.3333, 0.2592], ["Si", 0.5128, 0.7033, 0.8352], ["N", 0.1807, 0.3524, 0.9648], ["O", 0.8284, 0.2461, 0.7462], ["Si", 0.0861, 0.0258, 0.9378], ["O", 0.797, 0.1935, 0.641], ["N", 0.8924, 0.0264, 0.7288], ["O", 0.3587, 0.8699, 0.8592], ["Al", 0.8533, 0.8808, 0.7034], ["N", 0.6104, 0.8411, 0.8578], ["Si", 0.3532, 0.1346, 0.9229], ["O", 0.2424, 0.748, 0.9136], ["Si", 0.8504, 0.5576, 0.9438], ["Al", 0.6499, 0.6696, 0.9416], ["O", 0.4883, 0.8651, 0.9081], ["O", 0.3669, 0.1854, 0.7756], ["N", 0.5395, 0.1703, 0.6315], ["Al", 0.5238, 0.9409, 0.8444], ["N", 0.8127, 0.604, 0.8625], ["O", 0.734, 0.6766, 0.7593], ["Si", 0.9815, 0.6402, 0.8724], ["N", 0.1425, 0.8195, 0.6517], ["Si", 0.6419, 0.7184, 0.7808], ["Si", 0.2141, 0.446, 0.6999], ["O", 0.498, 0.149, 0.7341], ["O", 0.8153, 0.6702, 0.6458], ["O", 0.7503, 0.3054, 0.8328], ["Si", 0.5819, 0.9384, 0.7873], ["N", 0.5524, 0.6099, 0.6452], ["Al", 0.7428, 0.3824, 0.695], ["Si", 0.3774, 0.7166, 0.7772], ["N", 0.7137, 0.9075, 0.7781], ["O", 0.6205, 0.9901, 0.7124], ["O", 0.8483, 0.2973, 0.8885], ["N", 0.2486, 0.1012, 0.9533], ["O", 0.0857, 0.2948, 0.7056], ["O", 0.6242, 0.0865, 0.8648], ["Al", 0.5726, 0.398, 0.9433], ["Si", 0.084, 0.5432, 0.7958], ["Al", 0.171, 0.4741, 0.8501], ["Si", 0.6184, 0.8483, 0.894], ["Al", 0.3833, 0.822, 0.9458], ["O", 0.9579, 0.9836, 0.9616], ["O", 0.6492, 0.3019, 0.7786], ["N", 0.3154, 0.2066, 0.8928], ["O", 0.2331, 0.8249, 0.9625], ["Al", 0.7933, 0.6955, 0.8322], ["N", 0.5141, 0.4248, 0.7433], ["Al", 0.4526, 0.2706, 0.8647], ["Si", 0.6118, 0.2297, 0.8132], ["O", 0.333, 0.8686, 0.702], ["Al", 0.3302, 0.4885, 0.9484], ["N", 0.339, 0.6988, 0.645], ["N", 0.6336, 0.6724, 0.816], ["O", 0.9425, 0.7954, 0.8139], ["N", 0.0671, 0.15, 0.9183], ["O", 0.0452, 0.4107, 0.9252], ["Si", 0.6686, 0.5958, 0.6677], ["Si", 0.9969, 0.4652, 0.6752], ["Al", 0.9597, 0.7206, 0.6697], ["O", 0.992, 0.5994, 0.9636], ["N", 0.5058, 0.5073, 0.9586], ["O", 0.4593, 0.8856, 0.7608], ["O", 0.3032, 0.0979, 0.6745], ["Si", 0.9792, 0.4465, 0.899], ["N", 0.76, 0.4507, 0.7317], ["Si", 0.4229, 0.6265, 0.6619], ["N", 0.6235, 0.3187, 0.8811], ["Si", 0.3038, 0.1288, 0.8089], ["N", 0.3678, 0.5863, 0.8524], ["O", 0.0889, 0.6686, 0.8143], ["O", 0.9361, 0.4774, 0.7771], ["Si", 0.8721, 0.0277, 0.7641], ["O", 0.6798, 0.8233, 0.9611], ["Al", 0.2718, 0.7739, 0.6712], ["O", 0.1492, 0.323, 0.8694], ["O", 0.2553, 0.358, 0.7689], ["Si", 0.1969, 0.2638, 0.8958], ["Si", 0.807, 0.3728, 0.7578], ["Al", 0.4305, 0.545, 0.8845], ["O", 0.9115, 0.5501, 0.6803], ["O", 0.861, 0.1576, 0.9594], ["O", 0.5721, 0.9689, 0.6576], ["O", 0.7645, 0.9153, 0.6764], ["O", 0.5003, 0.7359, 0.6886], ["O", 0.9802, 0.1425, 0.7843], ["Si", 0.1513, 0.9789, 0.6647], ["Si", 0.4958, 0.2635, 0.755], ["O", 0.6816, 0.5317, 0.9172], ["Si", 0.3539, 0.8742, 0.8928], ["O", 0.7612, 0.9491, 0.9101], ["O", 0.5694, 0.6861, 0.907], ["O", 0.3591, 0.6592, 0.9599], ["O", 0.2209, 0.2092, 0.8182], ["Al", 0.0323, 0.2662, 0.9423], ["N", 0.4664, 0.2146, 0.8276], ["N", 0.4724, 0.6386, 0.7677], ["O", 0.3286, 0.5121, 0.7241], ["O", 0.0802, 0.7959, 0.8598], ["O", 0.0128, 0.8848, 0.6883], ["O", 0.313, 0.4362, 0.9112], ["O", 0.8091, 0.6728, 0.9582], ["N", 0.1136, 0.4271, 0.8126], ["O", 0.3058, 0.4661, 0.6712], ["O", 0.1455, 0.5516, 0.6927], ["Al", 0.8046, 0.987, 0.9458], ["O", 0.3626, 0.0073, 0.9079], ["O", 0.526, 0.4697, 0.8701], ["O", 0.8799, 0.3247, 0.6922], ["N", 0.9457, 0.5861, 0.9114], ["O", 0.6168, 0.2123, 0.6821], ["O", 0.0578, 0.8758, 0.9251], ["O", 0.3838, 0.3041, 0.6354], ["O", 0.0278, 0.467, 0.642], ["Al", 0.4643, 0.2415, 0.6607], ["Si", 0.3869, 0.4722, 0.7526], ["Si", 0.6865, 0.5574, 0.7334], ["Al", 0.1063, 0.7491, 0.9344], ["Al", 0.9123, 0.2058, 0.7179], ["Si", 0.6756, 0.4875, 0.8822], ["O", 0.728, 0.4109, 0.9594], ["N", 0.2304, 0.9589, 0.8107], ["Al", 0.4647, 0.9798, 0.7253], ["Si", 0.6164, 0.9012, 0.6848], ["O", 0.6004, 0.0717, 0.8054], ["O", 0.0806, 0.029, 0.6408], ["Si", 0.7163, 0.2509, 0.8676], ["O", 0.6195, 0.4266, 0.6725], ["O", 0.502, 0.2279, 0.9377], ["N", 0.7361, 0.6675, 0.7016], ["O", 0.2146, 0.6333, 0.7715], ["Al", 0.1423, 0.2864, 0.7984], ["N", 0.4685, 0.7999, 0.8092], ["Si", 0.0976, 0.8186, 0.8235], ["O", 0.5214, 0.9668, 0.9618], ["N", 0.0581, 0.5377, 0.8691], ["Si", 0.6429, 0.1384, 0.6541]]}, "definitions": "The barrier for holes is the channel's valence edge less the insulator's, and that for electrons is the insulator's conduction edge less the channel's. By our own rule, the glass's valence edge passes over one filled level for every 20 anions, which in oxides usually puts it 0.2 to 0.7 eV under the highest, and with nitrogen can put it further. Its conduction edge passes over up to as many empty levels that are spread over fewer than ten atoms.", "run_times": ["r²SCAN and HSE06 on the channel's crystal (4 atoms): 11 s on 16 vCPUs (Intel Xeon).", "melt, quench and vibrations of the glass with PET-MAD, 6 runs (123 atoms): 1,863 to 3,898 s each on 4 vCPUs (AMD EPYC).", "r²SCAN relaxation of the glass in the DFT code, 6 runs (123 atoms): 107 to 436 s each on 16 vCPUs (AMD EPYC, Intel Xeon).", "levels of the glass in the DFT code, once with HSE06 and twice with dielectric-dependent PBE0, 6 runs (123 atoms): 166 to 406 s each on 16 vCPUs (AMD EPYC, Intel Xeon).", "melt and quench of the insulator on the channel with PET-MAD, 10 runs (304 atoms): 1,419 to 1,683 s each on 16 vCPUs (AMD EPYC).", "r²SCAN relaxation of the stack in the DFT code, 10 runs (394 atoms): 332 to 1,007 s each on 16 vCPUs (Intel Xeon)."]}